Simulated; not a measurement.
{"formula": "LaZrRh2", "space_group": "P4/mmm", "property": "Bader charges", "method": {"name": "r²SCAN, with Bader's analysis of the density", "program": "our DFT code", "known_error": "In our tests on over 100 crystals, our DFT code's and VASP's mean charges of an element differed by 0.01 e in the median, and by about 0.3 e at most, in perchlorates, where our DFT code's match a calculation with all the electrons."}, "notes": ["A Bader charge is not an oxidation state: in a salt it's usually smaller, and in an alloy it also counts how the atoms share the space.", "Our own script averages the atoms' charges, and gives any maximum of the density on a bond between two like atoms of a non-metal or metalloid to those atoms.", "Electrons between the atoms, as in an electride, count as an atom's unless the density has a maximum there."], "values": {"mean_charges_e": {"La": 1.22, "Zr": 1.64, "Rh": -1.43}, "mean_basin_volumes_Å3": {"La": 21.2, "Zr": 13.2, "Rh": 23.1}}, "structure": {"cell": {"a": 3.32, "c": 7.308}, "sites": [["La", "1a", 0, 0, 0], ["Zr", "1b", 0, 0, 0.5], ["Rh", "2h", 0.5, 0.5, 0.2952]], "relaxed_in": "r²SCAN", "starting_structure": "a calculated one from the Alexandria database"}, "ground_state": {"method": "r²SCAN", "program": "our DFT code", "energy_above_hull_meV_per_atom": 96, "magnetic_order": "none"}, "run_times": {"this_property": ["Our DFT code, r²SCAN single point with Bader charges (4 atoms, 2,700 k-points): 37 s on 4 vCPUs (Intel Xeon)."]}}